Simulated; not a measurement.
{"material": "amorphous SiO₂/largely crystalline HfO₂ with an oxide layer of Zr", "family": "dipole layers between amorphous silica and largely crystalline hafnia", "design": {"dopant": "Zr", "codopant": null, "share": 50}, "added_cations_1e14_per_cm2": {"Zr": 7.26}, "method": "Learned potentials made this structure. NEP89 quenched the two films, and PET-MAD relaxed them, and then, with every mass set to 25 u, melted the middle of the stack at 5000 K, held it at 3200 K for 4.5 ps, cooled it to 1400 K in 9 ps and then to 100 K, and relaxed it. r²SCAN at 500 eV (PAW, Γ point, dipole correction) then relaxed it for up to 12 steps, towards 0.12 eV/Å. Atoms tagged 0 stayed where the potentials put them, and those tagged 2 moved as one body. The undoped stacks' and crystalline oxides' values were calculated beforehand in the DFT code, with the same PAW files. A threshold shift is the vacuum step of a blank, which is the same stack with a layer of HfO₂, less this stack's.", "check_against_measurements": "This method missed its check: for six elements, differences between mean shifts were 0.32 V off, where 0.25 was allowed and predicting no change gives 0.44. That supports a large change's direction, and not its size. The other quantities are unchecked. No measured shift was compared for Zr.", "limits": "There is no silicon channel, gate metal or fixed charge, and the layer was put at the interface by hand. The potentials have no explicit long-range electrostatics. PET-MAD's energies favour large dipoles more than r²SCAN's do, so it probably exaggerates differences between layers. The slab's free faces can set its gap. The melt's height is fixed by an assumed volume for each oxide, which the added thickness mostly repeats.", "note": "This is one small glass. Its step scatters from glass to glass by 0.6 to 1.2 V, depending on the layer, so only the mean of many is a prediction. A state's shares are as the DFT code divides it among the atoms, and another division would give other shares.", "zero_of_the_shifts": "The blank only adds HfO₂ to HfO₂, which should shift nothing, yet its vacuum step lies 0.26 ± 0.05 V from that of the stack with no layer, for an unknown cause. So the zero of these shifts is unsure by about that much, and those from the blank were mostly more negative than the measured ones. This layer's mean shift is negative from the blank and positive from the stack with no layer, so the calculation doesn't show which way it moves a threshold.", "threshold_shift_of_all_cells_V": {"mean": -0.075, "standard_error": 0.065, "cells": 125, "mean_from_the_stack_with_no_layer": 0.199}, "r2SCAN": {"vacuum_step_hafnia_less_silica_eV": -0.927, "slab_gap_eV": 4.044, "highest_filled_state_shares": {"Si": 0.0, "O": 0.96, "Hf": 0.04, "Zr": 0.0}, "lowest_empty_state_shares": {"Si": 0.0, "O": 0.36, "Hf": 0.17, "Zr": 0.47}, "threshold_shift_V": -0.867, "largest_force_left_eV_per_angstrom": 0.067, "dopants": {"Zr": {"effective_coordination_number": 5.13, "oxygen_bond_angstrom": 2.076, "share_of_its_oxygens_on_Si": 0.23, "share_of_its_oxygens_on_Hf": 0.8}}, "Si_O_Si_bridges": 43, "oxygens_on_one_Si": 10, "O_O_bonds": 0}, "structure_from_the_learned_potentials": {"cell_angstrom": [10.5, 10.5, 29.0], "elements": "Si O O Si O O Si O O O O O O O O O O O Si Si O Si O O O O Si Si O O Si O O Si Si O Si O Si Si O O O O Si Si O O O O O O O Si Si O O O Si Si Si O O Si O O O Si O O O Si O O O O Hf O O O O Hf O O O O Hf O O O O O O Hf O Hf O O Hf O O O O Hf Hf Hf Hf Hf O Hf Hf Hf Hf O Hf Hf Hf O Hf O O O O Hf O Hf O O O O O O O O O O Hf O O Hf O Hf O O O O O O O O O O O Zr Zr Zr O Zr O O Zr O O Zr Zr Zr O O", "tags": "001001101000110110010000100110111011001001111000011011011100100101110101111211211112112222121222212212221121211121221122111221112212122211222112111111111111111111111111", "positions_angstrom": [[9.808, 4.388, 6.157], [6.827, 3.411, 7.95], [9.715, 6.269, 12.48], [0.954, 9.727, 6.604], [6.502, 7.398, 5.608], [4.756, 5.609, 12.389], [2.885, 4.367, 9.121], [2.878, 5.903, 8.512], [8.602, 7.878, 9.87], [0.759, 0.532, 5.618], [5.803, 4.938, 6.16], [9.678, 7.114, 7.612], [6.248, 4.645, 10.285], [3.855, 1.58, 11.745], [9.866, 4.404, 7.771], [2.927, 8.208, 9.573], [9.339, 1.957, 12.458], [4.779, 7.23, 7.445], [6.358, 0.833, 6.592], [5.585, 9.91, 13.319], [8.28, 4.0, 5.762], [10.03, 7.358, 6.049], [0.396, 3.266, 5.664], [7.738, 0.859, 7.491], [5.004, 6.839, 10.025], [0.888, 8.255, 5.923], [6.811, 3.658, 6.354], [9.394, 9.187, 10.475], [2.512, 8.856, 12.283], [4.859, 0.7, 7.308], [0.05, 4.116, 9.144], [1.716, 6.639, 11.461], [6.932, 10.158, 14.246], [3.263, 0.778, 7.742], [5.837, 3.475, 9.251], [2.774, 3.696, 10.642], [3.914, 7.117, 8.788], [10.159, 9.804, 7.626], [5.484, 1.757, 11.675], [6.037, 6.415, 6.803], [4.265, 3.652, 8.769], [0.556, 4.067, 12.296], [5.916, 2.118, 10.139], [1.519, 3.76, 8.566], [5.788, 5.942, 11.154], [0.844, 1.93, 6.469], [7.196, 6.24, 7.962], [6.655, 10.052, 5.611], [10.175, 5.834, 5.482], [1.297, 1.645, 11.36], [0.033, 5.435, 10.083], [2.39, 1.992, 7.032], [0.5, 8.858, 10.462], [2.736, 2.025, 10.682], [7.415, 8.677, 6.005], [8.84, 9.399, 11.953], [9.932, 2.985, 10.122], [3.039, 1.137, 9.334], [9.21, 0.554, 8.138], [8.287, 7.394, 8.38], [0.005, 2.632, 11.606], [6.299, 2.237, 5.747], [8.869, 8.301, 5.361], [1.912, 8.201, 10.889], [10.222, 1.77, 7.669], [7.833, 4.777, 13.854], [6.092, 0.285, 12.004], [8.215, 6.23, 13.128], [7.6, 8.695, 7.648], [9.069, 0.102, 9.691], [2.43, 9.941, 7.272], [0.425, 5.612, 11.655], [1.328, 9.687, 18.513], [8.114, 0.389, 18.011], [8.812, 8.019, 18.445], [6.293, 9.03, 23.628], [8.06, 1.574, 19.582], [2.144, 5.774, 13.883], [2.795, 9.033, 23.63], [6.135, 7.932, 19.562], [9.443, 5.427, 19.677], [8.744, 0.27, 13.334], [6.738, 8.498, 16.416], [4.54, 6.628, 21.625], [2.979, 8.379, 14.974], [3.828, 7.886, 17.866], [4.538, 2.63, 23.202], [9.791, 6.592, 23.587], [1.041, 9.352, 21.816], [2.791, 3.778, 23.639], [5.932, 2.852, 12.763], [6.289, 1.337, 23.572], [1.403, 3.208, 18.788], [2.792, 10.467, 22.096], [1.034, 1.382, 21.617], [6.293, 10.468, 22.1], [4.537, 1.377, 21.616], [9.732, 2.674, 19.748], [9.793, 10.472, 22.102], [9.793, 9.035, 23.634], [10.497, 3.275, 15.562], [4.542, 9.35, 21.811], [8.042, 1.381, 21.62], [4.543, 7.884, 23.206], [4.864, 1.206, 19.226], [9.852, 9.667, 18.037], [1.039, 2.63, 23.207], [0.16, 1.239, 15.575], [6.286, 3.778, 23.629], [7.748, 6.785, 19.519], [4.562, 6.777, 19.569], [1.016, 1.259, 19.442], [8.044, 7.884, 23.207], [2.946, 5.473, 19.888], [6.29, 5.218, 22.105], [2.79, 5.219, 22.112], [10.018, 4.116, 18.372], [7.088, 6.163, 17.488], [1.042, 7.886, 23.212], [9.79, 1.339, 23.577], [8.268, 7.236, 14.389], [2.944, 0.733, 19.799], [0.322, 7.885, 16.803], [9.792, 5.222, 22.113], [8.045, 6.63, 21.624], [3.541, 7.167, 13.453], [9.792, 0.096, 19.966], [6.381, 0.226, 20.059], [8.042, 4.104, 21.819], [8.046, 9.353, 21.814], [4.344, 0.184, 14.04], [2.792, 6.591, 23.583], [8.523, 1.585, 15.221], [2.787, 1.336, 23.567], [1.041, 4.105, 21.824], [6.295, 6.588, 23.577], [6.219, 4.099, 18.02], [0.053, 10.402, 13.963], [4.537, 4.101, 21.814], [8.04, 2.632, 23.206], [9.789, 3.781, 23.639], [2.938, 4.333, 18.234], [9.385, 5.373, 16.541], [1.038, 6.633, 21.629], [8.227, 3.351, 17.703], [6.196, 5.348, 19.885], [0.093, 1.196, 17.571], [3.8, 3.594, 14.717], [7.14, 6.467, 11.916], [4.382, 2.991, 18.136], [4.896, 6.28, 14.899], [9.065, 9.568, 16.136], [1.742, 1.864, 14.331], [2.104, 8.672, 16.914], [8.481, 3.756, 15.56], [5.443, 4.295, 14.076], [6.399, 2.69, 19.459], [1.882, 4.056, 14.775], [4.673, 5.533, 17.834], [6.38, 3.836, 15.929], [2.39, 10.409, 13.975], [5.442, 0.506, 17.424], [5.176, 8.399, 13.045], [5.352, 7.126, 16.611], [8.775, 7.377, 16.326], [7.062, 0.004, 16.36], [1.817, 10.418, 15.935], [1.966, 4.846, 16.639]]}, "structure_after_r2SCAN": {"cell_angstrom": [10.5, 10.5, 29.0], "elements": "Si O O Si O O Si O O O O O O O O O O O Si Si O Si O O O O Si Si O O Si O O Si Si O Si O Si Si O O O O Si Si O O O O O O O Si Si O O O Si Si Si O O Si O O O Si O O O Si O O O O Hf O O O O Hf O O O O Hf O O O O O O Hf O Hf O O Hf O O O O Hf Hf Hf Hf Hf O Hf Hf Hf Hf O Hf Hf Hf O Hf O O O O Hf O Hf O O O O O O O O O O Hf O O Hf O Hf O O O O O O O O O O O Zr Zr Zr O Zr O O Zr O O Zr Zr Zr O O", "tags": "001001101000110110010000100110111011001001111000011011011100100101110101111211211112112222121222212212221121211121221122111221112212122211222112111111111111111111111111", "positions_angstrom": [[9.808, 4.388, 6.157], [6.827, 3.411, 7.95], [9.774, 6.297, 12.409], [0.954, 9.727, 6.604], [6.502, 7.398, 5.608], [4.802, 5.542, 12.308], [2.888, 4.37, 9.118], [2.878, 5.903, 8.512], [8.624, 7.869, 9.859], [0.759, 0.532, 5.618], [5.803, 4.938, 6.16], [9.678, 7.114, 7.612], [6.283, 4.627, 10.244], [3.852, 1.567, 11.73], [9.866, 4.404, 7.771], [2.952, 8.239, 9.523], [9.375, 1.935, 12.424], [4.779, 7.23, 7.445], [6.358, 0.833, 6.592], [5.659, 9.832, 13.171], [8.28, 4.0, 5.762], [10.03, 7.358, 6.049], [0.396, 3.266, 5.664], [7.738, 0.859, 7.491], [5.006, 6.829, 10.005], [0.888, 8.255, 5.923], [6.811, 3.658, 6.354], [9.419, 9.176, 10.444], [2.569, 8.892, 12.193], [4.859, 0.7, 7.308], [0.069, 4.123, 9.131], [1.779, 6.66, 11.389], [7.004, 10.106, 14.083], [3.263, 0.778, 7.742], [5.834, 3.462, 9.235], [2.788, 3.705, 10.642], [3.914, 7.117, 8.788], [10.159, 9.804, 7.626], [5.49, 1.69, 11.611], [6.037, 6.415, 6.803], [4.265, 3.652, 8.769], [0.582, 4.064, 12.267], [5.894, 2.09, 10.084], [1.533, 3.742, 8.557], [5.825, 5.927, 11.095], [0.844, 1.93, 6.469], [7.196, 6.24, 7.962], [6.655, 10.052, 5.611], [10.175, 5.834, 5.482], [1.297, 1.65, 11.296], [0.099, 5.442, 10.057], [2.39, 1.992, 7.032], [0.526, 8.872, 10.405], [2.745, 2.034, 10.662], [7.415, 8.677, 6.005], [8.878, 9.353, 11.924], [9.92, 3.007, 10.102], [3.052, 1.133, 9.327], [9.21, 0.554, 8.138], [8.287, 7.394, 8.38], [0.015, 2.636, 11.568], [6.299, 2.237, 5.747], [8.869, 8.301, 5.361], [1.939, 8.226, 10.832], [10.222, 1.77, 7.669], [7.894, 4.754, 13.695], [6.07, 0.194, 11.83], [8.256, 6.22, 13.011], [7.6, 8.695, 7.648], [9.069, 0.099, 9.686], [2.43, 9.941, 7.272], [0.499, 5.623, 11.625], [1.398, 9.684, 18.334], [8.196, 0.364, 17.826], [8.889, 8.006, 18.245], [6.391, 9.026, 23.426], [8.157, 1.57, 19.385], [2.165, 5.767, 13.74], [2.892, 9.029, 23.428], [6.228, 7.912, 19.347], [9.543, 5.417, 19.452], [8.851, 0.22, 13.298], [6.818, 8.506, 16.277], [4.637, 6.624, 21.423], [3.08, 8.343, 14.862], [3.903, 7.876, 17.702], [4.636, 2.626, 23.0], [9.889, 6.588, 23.384], [1.139, 9.348, 21.614], [2.889, 3.774, 23.437], [5.986, 2.747, 12.712], [6.387, 1.333, 23.37], [1.529, 3.167, 18.595], [2.89, 10.463, 21.894], [1.131, 1.378, 21.415], [6.391, 10.464, 21.898], [4.635, 1.373, 21.414], [9.838, 2.674, 19.558], [9.89, 10.468, 21.9], [9.891, 9.031, 23.432], [10.57, 3.244, 15.432], [4.64, 9.346, 21.608], [8.14, 1.377, 21.418], [4.641, 7.88, 23.004], [4.95, 1.212, 19.046], [9.921, 9.659, 17.847], [1.137, 2.626, 23.004], [0.278, 1.221, 15.436], [6.384, 3.775, 23.427], [7.84, 6.767, 19.324], [4.651, 6.77, 19.387], [1.119, 1.243, 19.262], [8.142, 7.88, 23.005], [3.039, 5.457, 19.696], [6.387, 5.214, 21.903], [2.888, 5.215, 21.91], [10.136, 4.093, 18.172], [7.181, 6.148, 17.297], [1.14, 7.882, 23.009], [9.887, 1.335, 23.375], [8.251, 7.239, 14.252], [3.043, 0.702, 19.623], [0.393, 7.876, 16.615], [9.889, 5.218, 21.911], [8.142, 6.626, 21.422], [3.61, 7.13, 13.367], [9.873, 0.093, 19.77], [6.475, 0.23, 19.854], [8.14, 4.1, 21.617], [8.143, 9.349, 21.612], [4.456, 0.11, 13.943], [2.89, 6.587, 23.381], [8.609, 1.552, 15.092], [2.885, 1.333, 23.365], [1.138, 4.101, 21.622], [6.392, 6.584, 23.375], [6.31, 4.087, 17.851], [0.199, 10.39, 13.817], [4.635, 4.097, 21.612], [8.137, 2.628, 23.004], [9.887, 3.777, 23.437], [3.03, 4.333, 18.045], [9.461, 5.358, 16.318], [1.135, 6.629, 21.427], [8.321, 3.349, 17.529], [6.293, 5.341, 19.693], [0.165, 1.186, 17.406], [3.842, 3.612, 14.65], [7.188, 6.468, 11.804], [4.472, 2.992, 17.971], [4.959, 6.249, 14.772], [9.155, 9.57, 15.919], [1.846, 1.872, 14.204], [2.177, 8.646, 16.768], [8.554, 3.73, 15.398], [5.492, 4.242, 13.977], [6.497, 2.689, 19.285], [1.912, 4.053, 14.64], [4.764, 5.527, 17.651], [6.464, 3.789, 15.775], [2.495, 10.418, 13.84], [5.509, 0.519, 17.235], [5.242, 8.324, 12.892], [5.438, 7.137, 16.457], [8.858, 7.349, 16.159], [7.118, 0.003, 16.195], [1.927, 10.413, 15.792], [1.972, 4.856, 16.503]]}, "run_times": ["melt and quench of 2 cells with the learned potential PET-MAD, 64 runs (168 atoms): 2,068 to 5,684 s each on 4 vCPUs (AMD EPYC, Intel Xeon).", "r²SCAN relaxation, 127 runs (168 atoms): 86 to 1,013 s each on 16 vCPUs (AMD EPYC, Intel Xeon).", "HSE06 single point, 4 runs (168 atoms): 453 to 601 s each on 16 vCPUs (AMD EPYC)."]}